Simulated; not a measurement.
{"formula": "SrCa2F7", "space_group": "Cm", "property": "refractive index and optical absorption", "method": {"name": "r²SCAN by independent particles, moved to HSE06's gap, without excitons, local fields, phonons or spin–orbit coupling", "program": "dft", "known_error": "We have no test on magnets, and in our tests on 54 other crystals with direct gaps over 1.2 eV, it missed the refractive index measured below the gap by 3% on average."}, "notes": ["The onsets share the error of HSE06's gap. We have no test on such magnets, and in our tests on 44 magnetic insulators of 3d metals HSE06 missed the measured gap by 0.7 eV on average.", "Coordinates of k are in the reciprocal axes of the conventional cell.", "The remaining notes are on the crystal's structure and ground state.", "Where the moments lie on non-metals, the gap in r²SCAN can be far narrower than a hybrid functional's.", "r²SCAN can choose the wrong magnetic order, or give one to a crystal that really has none."], "caution": "Some of these results are doubtful; see the notes after them.", "values": {"refractive_index_at_long_wavelengths": 1.62, "electronic_permittivity": 2.68, "refractive_index_at_589_nm": 1.71, "refractive_index_at_589_nm_by_polarisation": {"at 24° from c": 1.49, "along b": 1.5, "at 27° from a": 2.14}, "birefringence_at_long_wavelengths": 0.443, "birefringence_at_589_nm": 0.652, "abbe_number": 6.6, "onset_of_direct_absorption_at_1_per_μm_eV": 2.9, "onset_above_band_gap_eV": 0.05, "onset_of_direct_absorption_at_10_per_μm_eV": 3.02, "direct_absorption_at_589_nm_per_μm": 0, "efficiency_of_an_ideal_solar_cell_0.5_μm_thick_by_direct_absorption_percent": 5.8}, "structure": {"cell": {"a": 6.791, "b": 3.982, "c": 9.895, "beta": 93.66}, "sites": [["Sr", "2a", 0, 0, 0], ["Ca", "2a", 0.2844, 0, 0.3531], ["Ca", "2a", 0.639, 0, 0.6674], ["F", "2a", 0.2982, 0, 0.588], ["F", "2a", 0.3477, 0, 0.0906], ["F", "2a", 0.6182, 0, 0.4358], ["F", "2a", 0.6483, 0, 0.1765], ["F", "2a", 0.6585, 0, 0.9021], ["F", "2a", 0.9367, 0, 0.2814], ["F", "2a", 0.9794, 0, 0.7436]], "relaxed_in": "r²SCAN", "starting_structure": "a calculated one from the Alexandria database"}, "ground_state": {"method": "r²SCAN", "program": "dft", "energy_above_hull_meV_per_atom": 63, "magnetic_order": "ferromagnetic", "kind_of_order_is_decided_in_this_method": false}, "notes_on_the_results": {"notes": ["Every transition is moved up by 1.57 eV, which makes the least direct gap 2.87 eV, as in HSE06. The band gap in HSE06 is 2.85 eV, and without phonons nothing is absorbed between the two.", "The transition across r²SCAN's least direct gap, at the zone-boundary point k = (1, 0, 0), is forbidden or nearly so: its Kane energy 2|p|²/m is under 0.01 eV. No transition at that point up to 3.0 eV higher has a mean Kane energy of 1 eV.", "The polarisations' onsets lie close together: their spread, from where one reaches 1 per μm to where all do, is 0.04 eV.", "Up to 10 eV, the mean ε₂, smoothed by 0.1 eV, has a peak of 3.7 at 3.5 eV.", "The mean indices, the absorption, its onsets and the efficiency are from n and k averaged over the three principal polarisations, whose permittivities are the eigenvalues of the complex tensor. The electronic permittivity is the mean of those eigenvalues in the static limit, and so needn't be the mean index squared.", "Sunlight (AM1.5G) offers 2.7 mA/cm² above the band gap of 2.85 eV, of which a film 500 nm thick on a mirror, with no reflection at its front, absorbs 2.5. With only the radiative loss of a perfect absorber with that gap, a film's efficiency would be 5.8%. That is as uncertain as the absorption near the edge.", "The shift exceeds the gap that it corrects, so the strength of the absorption near the edge is uncertain. Where that absorption is strong, the index is uncertain too, even at long wavelengths. In a magnet one shift for all transitions is crude, and those within an ion's own shell, which colour many such crystals, are missing.", "The remaining notes are on the crystal's structure and ground state.", "The magnetic order is undecided, since the lowest states are too close to rank with confidence."]}, "run_times": {"this_property": ["HSE06 single point with band energies (10 atoms, 54 k-points, bands at 5 k-points, spin-polarised): 28 s on 16 vCPUs (AMD EPYC).", "r²SCAN single point with independent-particle optics (10 atoms, 288 k-points, 72-point k-mesh for the optics, 85 bands, k·p interpolation between the k-points, spin-polarised): 24 s on 16 vCPUs (AMD EPYC).", "r²SCAN single point with independent-particle optics (10 atoms, 288 k-points, 1 k-point for the optics, 29 empty bands, spin-polarised): 31 s on 16 vCPUs (AMD EPYC).", "Together these used 22 vCPU-minutes."]}}